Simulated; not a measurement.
{"formula": "Hf2MnZn6", "space_group": "P-3m1", "property": "magnetic ground state among collinear orders", "method": {"name": "r²SCAN", "program": "dft", "known_error": "On metals of V to Ni other than oxides and halides in our tests, it told rightly whether a magnet has a net moment or is an antiferromagnet in 82 of 96, made strong magnets' net moments 14% too large on average, and gave moments to 13 of 22 that have no magnetic order. Its competing phases and elements may have used any of our builds. Put on one zero, their energies agreed within 0.13 meV per atom in nine of ten, but about one magnetic run in fifty ended in another state."}, "notes": ["The moments are spins alone, and a site's is that within a sphere whose radius is about 0.4 of its atom's shortest bond.", "The values with spin–orbit coupling rest on a further run, with no atom moved and the spins started along c. All the others leave it out.", "Plain r²SCAN's moments in the antiferromagnetic metals that we tested were about right where the measured ones are large, but 1 to 2 μB too high where those are about 2 μB or less. Plain r²SCAN also gives moments, small or large, to many metals that have no magnetic order."], "caution": "Some of these results are doubtful; see the notes after them.", "values": {"magnetic_order": "antiferromagnetic", "kind_of_order_is_decided_in_this_method": true, "net_moment_μB_per_formula_unit": 0.0, "site_moments_μB": {"Hf": [0.04, -0.04], "Mn": [3.47, -3.47]}, "with_spin_orbit": {"sizes_of_spin_moments_μB": {"Mn": 3.47}}, "without_it_on_the_same_k_points": {"sizes_of_spin_moments_μB": {"Mn": 3.47}}, "list_of_orders": [{"order": "the ground state's order (spins opposed in 2/3 of the Mn–Mn pairs at 5.34 Å and all at 5.72 Å)", "energy_meV_per_magnetic_atom": -11.0}, {"order": "parallel spins", "energy_meV_per_magnetic_atom": 0}, {"order": "spins opposed in none of the Mn–Mn pairs at 5.34 Å and all at 5.72 Å", "energy_meV_per_magnetic_atom": 12.6}, {"order": "spins opposed in 2/3 of the Mn–Mn pairs at 5.34 Å and none at 5.72 Å", "energy_meV_per_magnetic_atom": 21}]}, "structure": {"cell": {"a": 5.41, "c": 5.572}, "sites": [["Hf", "2d", "1/3", "2/3", 0.1297], ["Mn", "1a", 0, 0, 0], ["Zn", "6i", 0.1782, 0.8218, 0.6692]], "relaxed_in": "r²SCAN", "starting_structure": "a calculated one from the Alexandria database"}, "ground_state": {"method": "r²SCAN", "program": "dft", "energy_above_hull_meV_per_atom": 47}, "notes_on_the_results": {"notes": ["By their coarse meshes of k-points, the list's energies can be several meV off.", "Spins are opposed in 2/3 of the Mn–Mn pairs at 5.41 Å and in all at 5.57 Å. The spins form alternating (011) layers, 3.6 Å apart.", "This is the lowest state found from five collinear starts. The list's distances and energies, per Mn, are from rougher runs with fewer k-points, on the structure relaxed from parallel spins. With the two compared states relaxed and with the full k-points, this state lies 43 meV per Mn below parallel spins.", "By our own fit to the orders' energies, the couplings compete. So a non-collinear order, which this search leaves out, may be lower.", "In its magnetic order, a distortion strains the crystal by up to 0.5% and shifts atoms by up to 0.01 Å, which is averaged out in the structure that is given."]}}